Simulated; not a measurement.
{"formula": "Zn3P2S8", "space_group": "P-4n2", "property": "point defect", "of": {"defect": "As on S's site", "site": ["S", "8i", 0.0235, 0.7485, 0.8622]}, "method": {"name": "r²SCAN supercell at one k-point, searched from several starting structures in PBEsol, corrected for its size, and set against HSE06's band edges", "program": "VASP 6.6.1, with our DFT code for the band edges and the permittivity, and pydefect 0.10.1 for the correction", "known_error": "Twenty-four acceptors' levels were 0.26 eV from measured ones on average, and mostly too deep; formation energies were 0.5 eV off for Schottky and Frenkel pairs, nearly all in halides, and a like calculation of neutral oxygen vacancies was 0.8 eV off."}, "notes": ["The remaining notes are on the crystal's structure and ground state.", "The gap in r²SCAN is typically 20 to 30% too narrow, by our tests."], "caution": "Some of these results are doubtful; see the notes after them.", "values": {"host_band_gap_eV": 3.46, "stable_charges": [2, 1, 0, -1], "transition_levels": [{"charges": "+2/+1", "above_valence_band_eV": 0.08, "below_conduction_band_eV": 3.38}, {"charges": "+1/0", "above_valence_band_eV": 0.66, "below_conduction_band_eV": 2.79}, {"charges": "0/-1", "above_valence_band_eV": 1.45, "below_conduction_band_eV": 2.01}], "formation_energy_with_fermi_level_at_valence_band_top_eV": {"+3": 1.61, "+2": 1.43, "+1": 1.51, "0": 2.17, "-1": 3.62}, "formation_energy_with_fermi_level_in_mid_gap_eV": 1.89, "growth_for_these_energies": {"favours_the_defect": "most", "chemical_potentials_from_elements_at_0_K_eV": {"As": -0.41, "S": -0.14}, "in_equilibrium_with": ["solid ZnS from the Materials Project", "solid Zn₄(P₂S₆)₃ from the Materials Project", "solid AsPS₄ (structure by analogy)"]}, "unpaired_electrons": {"+2": 1, "+1": 0, "0": 1, "-1": 0}, "capture_of_a_carrier": {"charge_before": 0, "captures": "electron", "zero_phonon_line_eV": 2.01, "relaxation_energy_eV": 0.57, "mean_phonon_energy_meV": 30, "huang_rhys_factor": 18.8, "classical_barrier_to_nonradiative_capture_eV": 0.91, "emission_peak_if_radiative_eV": 1.44, "emission_width_at_300_K_eV": 0.43}}, "structure": {"cell": {"a": 7.833, "c": 9.096}, "sites": [["Zn", "2a", 0, 0, 0], ["Zn", "4h", 0, 0.5, 0.0154], ["P", "4f", 0.2423, 0.2577, 0.25], ["S", "8i", 0.0235, 0.7485, 0.8622], ["S", "8i", 0.0312, 0.237, 0.3749]], "relaxed_in": "r²SCAN", "starting_structure": "a measured one from the Crystallography Open Database"}, "ground_state": {"method": "r²SCAN", "program": "our DFT code", "energy_above_hull_meV_per_atom": 0, "magnetic_order": "none"}, "notes_on_the_results": {"notes": ["Charges from +3 to −1 were calculated, in a supercell of 52 atoms whose images lie 11.1 Å apart. There, at one mean-value k-point, away from Γ, VASP relaxed 17 defect structures with PBEsol, and then, with r²SCAN, the best at each charge that the defect held. A relaxation stops, often at its first step in the second functional, once it is predicted to gain under 4 meV more in the first or 8 meV in the second, and that gain is counted. One that runs out of steps may have up to 50 meV left. The size correction (after Kumagai and Oba) uses a static permittivity of 8.0 to 9.2 by axis. Of two sites it is on the one that is lowest at a charge of −1, by 0.47 eV in PBEsol. Its other charges were started only there, and on another site its levels may differ.", "Aligned by the mean electrostatic potential, HSE06's valence-band top lies 0.44 eV below r²SCAN's, and its conduction-band bottom 0.30 eV above r²SCAN's, whose gap is 2.72 eV with the supercell's settings. Unless it is said below, a deep level stays put while those edges move, so its depth changes by that edge's shift.", "At a charge of −1, it has 1 P at 2.23 Å and 2 Zn at 2.37 Å, where S had 1 P at 2.10 Å and 2 Zn at 2.34 to 2.40 Å, and lies 0.3 Å off the site. At a charge of 0, with one unpaired electron and 64% of the atoms' spin on one As, it has 1 P at 2.27 Å and 2 Zn at 2.39 to 2.45 Å, where S had 1 P at 2.10 Å and 2 Zn at 2.34 to 2.40 Å. At a charge of +1, it has 1 S at 2.38 Å, 1 P at 2.41 Å and 1 Zn at 2.47 Å, where S had 1 P at 2.10 Å and 2 Zn at 2.34 to 2.40 Å (of which 1 Zn is now 4.08 Å away), and lies 1.1 Å off the site, and one Zn atom has moved 0.9 Å away from the defect's site. At a charge of +2, with one unpaired electron and 43% of the atoms' spin on one As, it has 1 S at 2.35 Å, 1 P at 2.46 Å and 1 Zn at 2.62 Å, where S had 1 P at 2.10 Å and 2 Zn at 2.34 to 2.40 Å (of which 1 Zn is now 4.18 Å away), and lies 1.1 Å off the site, and one Zn atom has moved 1.0 Å away from the defect's site.", "At a charge of +3 it or the atoms near it can rearrange, but the best such structure that was found misses being stable by 0.18 eV where it comes nearest: it has 2 S at 2.40 to 2.44 Å and 1 P at 2.66 Å, where S had 1 P at 2.10 Å and 2 Zn at 2.34 to 2.40 Å (of which 2 Zn are now 3.88 to 4.11 Å away), and lies 1.4 Å off the site, and 2 Zn atoms have moved 1.1 Å away from the defect's site.", "At a charge of 0 the defect can capture an electron from the conduction-band bottom, which frees 2.01 eV. The atoms then move, by 3.9 amu^½ Å in mass-weighted distance, and give 0.57 eV to phonons, so the emission peaks at 1.44 eV. Of that relaxation, 0.13 eV is the correction for the cell's size, mostly for the ions' polarisation beyond it. The motion and its forces are only those within the cell. By the forces that set off that motion, the phonons' mean energy is 30 meV, and so the Huang–Rhys factor is 19. That makes the band 0.31 eV wide at half its height in the cold, and 0.43 eV at 300 K. The two states' parabolas cross 0.91 eV up, which is the classical barrier to capture without light. Any error in HSE06's gap passes into these energies. Stiff modes rule the phonons' mean energy, so the Huang–Rhys factor is a lower bound. The electron is taken from its band's edge, though by this method it first traps itself in this crystal, by 0.42 eV, which would lower the zero-phonon line by as much. In our tests in GaN, this method's emission peaks were 0.15 to 0.9 eV too low.", "That near the valence-band top, and at so high a charge, (+2/+1) may not lie in the gap at all, given the error of the correction for the cell's size.", "The size correction reaches 1.5 eV, so the energy at a charge of +3 is less sure. The level (+2/+1) lies inside r²SCAN's own valence band, and would leave the gap if it moved with that edge to HSE06's. By this method, the last hole at a charge of +2 is bound hardly more deeply, if at all, than one that traps itself in the perfect crystal, which gains 0.15 eV with its self-interaction avoided. So it may belong or pass to the host, and that charge may not be stable. Only the nearest neighbours are listed, so longer bonds may be left out. HSE06 often makes so wide a gap too narrow, by a few tenths of an eV or, in the widest, by over 2 eV, so levels may lie further from one edge or both than is given, and one just inside the true gap may be missed. The edges' error also passes into the formation energies of charged states, and of those with a shallow or localised carrier."]}, "run_times": {"this_property": ["Our DFT code, r²SCAN single point (26 atoms, 3×3×3 k-mesh): 17 s on 4 vCPUs (AMD EPYC).", "Our DFT code, HSE06 single point with band energies (26 atoms, 3×3×3 k-mesh, bands at 1 k-point): 2.6 min on 16 vCPUs (AMD EPYC).", "Our DFT code, r²SCAN single point with band energies (26 atoms, 32 k-points, bands at 4 k-points): 17 s on 4 vCPUs (AMD EPYC).", "Our DFT code, r²SCAN DFPT Γ-point phonons, permittivity and Born charges with their ground state (26 atoms, 36 k-points, further k-points of its own for the field's response): 1.7 min on 16 vCPUs (AMD EPYC).", "pydefect, finite-size charge corrections, 20 runs: 2 to 3 s each on 4 vCPUs, summing to 43 s.", "Its runs, timed or not, include those on the perfect crystal, and any on an element, but not those behind its hull of competing phases."]}}